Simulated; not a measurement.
{"material": "amorphous Ge₄₃Si₂₁S₃₆", "nominal_atomic_percent": {"Ge": 43.0, "S": 36.0, "Si": 21.0}, "how_its_cells_were_made": "A learned potential (a NEP) cooled 6 melts of about 100 atoms (starting temperature 1200 K) at 0.7 K/ps, under 0.3 GPa, and another, PET-MAD, annealed them. VASP, in r²SCAN+rVV10 without spin, then relaxed each glass's atoms and volume at 0 K. The melts were cooled under a load, which was chosen to bring six trial glasses near their measured densities. So fast a quench leaves more disorder than a real glass has, and the composition may really crystallise or unmix.", "cell": "Number 6 of 6. One cell's values scatter about the glass's.", "atoms_in_the_cell": {"Ge": 43, "S": 36, "Si": 21}, "structure": {"method": "A learned potential's quench, last relaxed in r²SCAN+rVV10 by our DFT code.", "cubic_cell_side_angstrom": 13.394, "positions_angstrom": {"Ge": [[1.28, 6.1, 13.23], [1.78, 0.37, 5.47], [6.21, 2.14, 1.15], [4.36, 1.96, 8.59], [9.35, 10.94, 6.4], [4.45, 3.84, 6.93], [6.76, 3.79, 6.02], [0.41, 3.32, 2.79], [2.81, 10.38, 0.52], [4.83, 4.83, 11.58], [0.88, 8.78, 13.11], [5.7, 10.88, 10.62], [6.22, 5.67, 9.67], [4.38, 6.01, 8.08], [1.88, 12.14, 2.1], [2.6, 0.2, 7.85], [3.87, 0.5, 12.29], [2.94, 0.83, 1.15], [3.8, 2.67, 10.86], [7.39, 11.71, 0.2], [6.98, 6.12, 1.13], [1.51, 3.32, 10.31], [6.51, 4.1, 13.11], [3.56, 11.45, 11.78], [12.99, 0.22, 0.07], [6.28, 0.48, 12.8], [8.08, 2.88, 2.46], [12.22, 10.06, 0.48], [0.47, 13.0, 11.19], [12.74, 12.06, 1.97], [7.34, 1.93, 4.57], [0.39, 3.84, 12.41], [2.24, 2.38, 4.15], [0.95, 2.17, 0.71], [7.57, 3.9, 8.39], [2.35, 11.07, 8.01], [9.79, 0.39, 11.29], [10.4, 8.64, 1.42], [0.92, 1.2, 9.39], [4.64, 7.01, 1.3], [8.3, 8.03, 0.15], [11.7, 12.39, 10.4], [3.51, 6.8, 12.41]], "S": [[6.85, 1.62, 8.92], [5.39, 0.81, 4.3], [5.3, 10.74, 2.93], [8.21, 3.35, 11.74], [0.75, 9.18, 10.86], [2.62, 12.02, 4.29], [10.64, 9.02, 10.44], [10.98, 7.03, 4.61], [6.47, 9.58, 13.2], [7.18, 5.71, 4.92], [7.41, 11.79, 5.28], [7.48, 9.19, 8.19], [4.58, 4.12, 2.48], [2.31, 6.62, 8.88], [4.6, 7.89, 6.81], [9.92, 5.83, 11.4], [7.88, 8.62, 4.01], [9.77, 3.43, 8.77], [10.86, 10.5, 4.6], [4.9, 8.63, 10.35], [2.86, 6.15, 4.92], [9.06, 11.63, 12.0], [11.06, 6.46, 1.1], [4.78, 11.19, 8.26], [9.86, 0.08, 6.77], [10.41, 0.3, 3.27], [1.16, 5.57, 2.2], [12.04, 11.53, 8.33], [12.96, 13.18, 5.41], [0.64, 4.14, 6.73], [9.42, 6.69, 8.02], [12.32, 1.67, 8.43], [10.68, 3.13, 5.27], [11.56, 3.34, 12.13], [8.64, 11.4, 2.0], [12.55, 5.92, 9.44]], "Si": [[0.97, 4.97, 8.68], [7.62, 1.45, 11.03], [9.61, 1.26, 4.98], [11.05, 10.57, 11.82], [4.84, 9.38, 1.34], [2.5, 4.14, 5.66], [3.25, 5.74, 2.87], [7.34, 10.64, 3.55], [10.44, 5.7, 3.0], [10.25, 2.02, 1.97], [8.12, 5.19, 3.04], [11.02, 1.5, 13.11], [11.44, 3.59, 3.27], [7.85, 7.42, 9.33], [5.35, 9.13, 8.34], [12.0, 13.36, 7.25], [1.69, 11.05, 10.42], [10.45, 5.37, 9.36], [4.26, 1.96, 2.79], [9.09, 7.77, 11.25], [10.03, 8.76, 3.79]]}}, "density": {"method": "The volume that VASP's r²SCAN+rVV10 gave after the learned potential's quench.", "known_error": "It was about 4% under the measured density in 32 chalcogenide glasses and films.", "g_per_cm3": 3.36}, "thermal_conductivity": {"method": "Calculated by the harmonic theory of Allen and Feldman, in r²SCAN+rVV10 without spin, by our plane-wave PAW DFT code. That relaxed the cell's atoms again at its volume, to 0.003 eV/Å, and found its force constants by perturbation theory, at 300 eV and Γ. They were interpolated to 4×4×4 wavevectors, with the long-ranged forces of the Born charges. A mode's diffusivity sums its couplings to the others by the heat flux, and we gave that sum's delta function a Gaussian's standard deviation of 0.69 meV, which is four spacings of the lower half of the modes. The modes have Bose–Einstein statistics, and the structure is frozen at every temperature. Anharmonicity, the long free paths of sound waves, any electrons' heat and a film's interfaces are left out.", "known_error": "It usually reads low, and it failed its check on changes. For about 35 chalcogenide glasses and films at room temperature, it gave a median of about 0.75 of the measured value, and 0.6 to 1.15 for eight in ten. Most bulk selenides read about 0.7, as did Ge₂Sb₂Te₅, the best-measured film, while one laboratory's films and two Te-rich glasses mostly read high. It followed the changes among bulk Ge–Ga–Se glasses, but among like tellurides it did worse than assuming none. Other temperatures are unchecked, and many such glasses soften or crystallise below 600 K.", "at_300_k_w_per_m_k": 0.285, "along_x_y_and_z_at_300_k_w_per_m_k": [0.304, 0.293, 0.258], "by_temperature_w_per_m_k": {"100 K": 0.23, "150 K": 0.259, "200 K": 0.273, "250 K": 0.281, "300 K": 0.285, "400 K": 0.29, "500 K": 0.292, "600 K": 0.293}}, "dielectric_response": {"method": "Perturbation theory in r²SCAN+rVV10 by our DFT code, on one shifted k-point, with the ions' part from the harmonic modes at Γ. One soft mode can dominate that part in a cell.", "known_error": "These weren't checked against measurements, and defect levels in a quenched cell's gap can inflate them. In 99 chalcogenide cells the electronic constant was a median 6% above that of a method in VASP, and the static one 9%. In this cell, the program warned that the k-points may be too few for this response.", "electronic_dielectric_constant": 10.8, "static_dielectric_constant": 14.1, "mean_born_charges_e": {"Ge": 0.57, "S": -1.86, "Si": 2.02}}, "run_times": ["r²SCAN+rVV10 relaxation, perturbation theory with a field and Allen–Feldman sums in our DFT code (100 atoms): 544 s on 16 vCPUs (AMD EPYC)."]}